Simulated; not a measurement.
{"material": "amorphous SiO₂/largely crystalline HfO₂ with an oxide layer of 75% Ta and 25% Sr", "family": "dipole layers between amorphous silica and largely crystalline hafnia", "design": {"dopant": "Ta", "codopant": "Sr", "share": 25}, "added_cations_1e14_per_cm2": {"Sr": 1.81, "Ta": 5.44}, "method": "Learned potentials made this structure. NEP89 quenched the two films, and PET-MAD relaxed them, and then, with every mass set to 25 u, melted the middle of the stack at 5000 K, held it at 3200 K for 4.5 ps, cooled it to 1400 K in 9 ps and then to 100 K, and relaxed it. r²SCAN at 500 eV (PAW, Γ point, dipole correction) then relaxed it for up to 12 steps, towards 0.12 eV/Å. Atoms tagged 0 stayed where the potentials put them, and those tagged 2 moved as one body. The undoped stacks' and crystalline oxides' values were calculated beforehand in the DFT code, with the same PAW files. A threshold shift is the vacuum step of a blank, which is the same stack with a layer of HfO₂, less this stack's.", "check_against_measurements": "This method missed its check: for six elements, differences between mean shifts were 0.32 V off, where 0.25 was allowed and predicting no change gives 0.44. That supports a large change's direction, and not its size. The other quantities are unchecked. Measured with Sr alone, in other stacks: the most negative of five caps of unknown dose (Kirsch et al., Applied Physics Letters, 2008), whose shifts were 0.25 to 0.6 V in size (Sivasubramani et al., VLSI Symposium 2007).", "limits": "There is no silicon channel, gate metal or fixed charge, and the layer was put at the interface by hand. The potentials have no explicit long-range electrostatics. PET-MAD's energies favour large dipoles more than r²SCAN's do, so it probably exaggerates differences between layers. The slab's free faces can set its gap. The melt's height is fixed by an assumed volume for each oxide, which the added thickness mostly repeats.", "note": "This is one small glass. Its step scatters from glass to glass by 0.6 to 1.2 V, depending on the layer, so only the mean of many is a prediction. A state's shares are as the DFT code divides it among the atoms, and another division would give other shares.", "zero_of_the_shifts": "The blank only adds HfO₂ to HfO₂, which should shift nothing, yet its vacuum step lies 0.26 ± 0.05 V from that of the stack with no layer, for an unknown cause. So the zero of these shifts is unsure by about that much, and those from the blank were mostly more negative than the measured ones.", "threshold_shift_of_all_cells_V": {"mean": -0.465, "standard_error": 0.065, "cells": 127, "mean_from_the_stack_with_no_layer": -0.205}, "r2SCAN": {"vacuum_step_hafnia_less_silica_eV": -2.763, "slab_gap_eV": 2.476, "highest_filled_state_shares": {"Si": 0.05, "O": 0.95, "Hf": 0.0, "Ta": 0.0, "Sr": 0.01}, "lowest_empty_state_shares": {"Si": 0.0, "O": 0.34, "Hf": 0.02, "Ta": 0.63, "Sr": 0.0}, "threshold_shift_V": 0.846, "largest_force_left_eV_per_angstrom": 0.087, "dopants": {"Sr": {"effective_coordination_number": 3.66, "oxygen_bond_angstrom": 2.42, "share_of_its_oxygens_on_Si": 0.29, "share_of_its_oxygens_on_Hf": 0.57}, "Ta": {"effective_coordination_number": 4.86, "oxygen_bond_angstrom": 1.922, "share_of_its_oxygens_on_Si": 0.16, "share_of_its_oxygens_on_Hf": 0.64}}, "Si_O_Si_bridges": 44, "oxygens_on_one_Si": 8, "O_O_bonds": 0}, "structure_from_the_learned_potentials": {"cell_angstrom": [10.5, 10.5, 29.0], "elements": "Si Si O O Si O Si O O O O O Si O O O Si O O O O Si O O Si O O O O O Si O O O O O O Si O O Si O O O Si O O O O O O Si O Si O O O Si O Si Si O Si Si Si Si Si O Si O Si O O O O Hf O Hf O O Hf O O Hf Hf Hf O Hf Hf O Hf O O O O O O O O Hf Hf O O O Hf Hf O Hf O O O O O Hf O O Hf Hf O O O Hf O O O O O Hf O O O Hf Hf O O O O Hf Hf Hf O O O O O O Ta O Ta O O O O Sr O O O Ta Sr O O O O Ta O O O Ta Ta", "tags": "1110110010101001010011110011100110001110111001110010000001111010000001102221222211111211211112222121222122122211211222111121112111222122112121211111111111111111111111111", "positions_angstrom": [[10.331, 7.302, 11.093], [0.181, 4.326, 11.295], [9.702, 7.667, 9.652], [8.092, 8.083, 7.491], [0.162, 2.691, 8.836], [7.895, 1.654, 11.958], [3.524, 4.917, 7.516], [3.116, 3.634, 6.572], [3.903, 9.535, 10.762], [4.098, 6.416, 5.024], [4.417, 3.521, 11.086], [0.769, 2.7, 5.595], [3.823, 9.664, 12.374], [2.774, 8.664, 5.994], [2.64, 6.227, 7.157], [7.532, 1.328, 9.467], [5.498, 5.743, 5.657], [0.393, 4.076, 9.728], [1.29, 6.825, 5.069], [4.812, 10.078, 5.588], [1.482, 9.774, 9.707], [4.236, 5.006, 10.428], [9.954, 5.785, 11.43], [3.097, 1.328, 10.123], [6.309, 0.128, 5.782], [5.06, 5.32, 7.163], [3.596, 6.02, 11.504], [1.452, 4.221, 12.246], [3.345, 4.731, 9.107], [6.863, 2.955, 7.226], [2.055, 2.389, 6.551], [5.161, 2.237, 8.849], [3.349, 8.233, 12.951], [10.346, 6.828, 7.41], [1.585, 2.335, 8.11], [8.13, 5.674, 8.504], [2.74, 0.337, 12.914], [7.059, 0.756, 10.888], [0.653, 9.97, 14.545], [6.619, 6.899, 5.6], [8.048, 3.288, 11.868], [10.125, 1.638, 9.853], [7.45, 6.978, 11.072], [3.594, 10.123, 8.023], [2.75, 7.057, 5.763], [7.703, 4.163, 10.551], [5.66, 5.595, 9.9], [7.418, 9.688, 11.017], [6.418, 1.572, 5.023], [9.166, 7.465, 5.169], [7.045, 3.948, 12.969], [3.431, 10.082, 6.417], [10.021, 4.987, 5.658], [7.791, 7.989, 5.883], [2.642, 0.963, 6.053], [6.151, 4.342, 5.049], [6.517, 0.387, 7.368], [2.574, 6.909, 12.416], [1.39, 7.48, 11.426], [2.956, 10.256, 9.554], [4.488, 2.098, 10.307], [9.66, 3.036, 7.578], [7.264, 5.642, 10.008], [9.029, 7.041, 8.33], [10.364, 6.546, 5.799], [6.956, 3.012, 5.593], [6.589, 1.735, 8.253], [8.534, 3.008, 5.196], [9.867, 3.431, 6.004], [9.612, 3.43, 12.17], [7.833, 8.372, 11.908], [7.341, 9.453, 5.33], [5.973, 7.327, 23.971], [8.365, 9.076, 21.963], [3.166, 0.326, 23.918], [3.411, 2.037, 19.794], [5.644, 2.076, 22.16], [9.782, 0.322, 22.449], [5.972, 0.327, 23.971], [3.116, 9.077, 21.961], [3.21, 9.222, 19.809], [9.778, 5.268, 14.785], [6.881, 9.036, 18.145], [3.259, 5.471, 19.725], [0.258, 3.921, 18.451], [7.117, 9.076, 23.548], [9.437, 7.21, 20.157], [8.018, 2.036, 19.869], [4.531, 7.326, 22.444], [5.782, 10.071, 16.044], [0.257, 0.028, 18.898], [0.024, 0.422, 16.896], [7.546, 5.709, 17.84], [5.644, 5.576, 22.158], [3.115, 2.077, 21.962], [0.724, 0.323, 23.974], [3.115, 5.579, 21.962], [4.195, 9.335, 18.14], [8.414, 3.827, 23.923], [7.899, 5.513, 19.85], [1.869, 5.573, 23.549], [5.973, 3.827, 23.972], [0.394, 9.075, 22.161], [6.819, 5.472, 15.261], [7.118, 5.575, 23.549], [1.868, 2.074, 23.549], [4.491, 1.99, 18.074], [7.118, 2.075, 23.549], [0.723, 3.824, 23.977], [3.164, 3.826, 23.917], [3.979, 7.294, 20.112], [5.134, 10.038, 13.251], [8.365, 2.077, 21.964], [1.032, 4.534, 14.218], [0.912, 2.346, 14.076], [3.165, 7.326, 23.92], [9.781, 7.324, 22.449], [4.532, 3.827, 22.445], [1.355, 8.72, 19.328], [9.617, 4.05, 20.155], [7.014, 3.715, 19.921], [0.227, 7.267, 18.484], [0.393, 5.574, 22.162], [4.439, 0.338, 20.305], [2.147, 4.248, 15.903], [6.838, 7.198, 20.053], [0.392, 2.074, 22.164], [5.757, 0.152, 18.133], [4.17, 3.823, 20.388], [1.375, 5.686, 19.229], [0.725, 7.324, 23.974], [1.87, 9.073, 23.548], [9.781, 3.824, 22.45], [6.342, 1.706, 14.33], [8.414, 7.326, 23.923], [8.414, 0.325, 23.921], [1.988, 0.609, 19.659], [7.958, 8.883, 19.808], [4.532, 0.328, 22.446], [9.933, 9.163, 15.946], [5.643, 9.077, 22.158], [0.75, 7.957, 16.688], [8.365, 5.578, 21.964], [2.163, 3.185, 18.561], [9.454, 8.99, 18.261], [8.021, 3.219, 15.753], [1.874, 0.901, 14.525], [7.388, 8.779, 13.432], [8.51, 5.82, 16.088], [10.315, 3.129, 16.627], [9.968, 5.574, 17.556], [9.484, 0.167, 20.379], [4.811, 3.638, 15.541], [5.562, 7.158, 17.634], [6.949, 0.326, 19.917], [7.449, 1.573, 17.77], [5.52, 1.156, 11.156], [6.523, 3.584, 14.728], [0.258, 0.196, 11.404], [2.005, 6.201, 13.746], [9.487, 8.356, 12.042], [8.437, 0.295, 15.403], [2.873, 1.59, 15.944], [3.48, 3.399, 16.856], [4.01, 5.04, 17.884], [9.752, 1.984, 18.676], [8.555, 7.639, 15.87], [9.01, 1.765, 16.678], [6.579, 10.336, 14.448]]}, "structure_after_r2SCAN": {"cell_angstrom": [10.5, 10.5, 29.0], "elements": "Si Si O O Si O Si O O O O O Si O O O Si O O O O Si O O Si O O O O O Si O O O O O O Si O O Si O O O Si O O O O O O Si O Si O O O Si O Si Si O Si Si Si Si Si O Si O Si O O O O Hf O Hf O O Hf O O Hf Hf Hf O Hf Hf O Hf O O O O O O O O Hf Hf O O O Hf Hf O Hf O O O O O Hf O O Hf Hf O O O Hf O O O O O Hf O O O Hf Hf O O O O Hf Hf Hf O O O O O O Ta O Ta O O O O Sr O O O Ta Sr O O O O Ta O O O Ta Ta", "tags": "1110110010101001010011110011100110001110111001110010000001111010000001102221222211111211211112222121222122122211211222111121112111222122112121211111111111111111111111111", "positions_angstrom": [[10.479, 7.188, 11.067], [0.271, 4.219, 11.241], [9.765, 7.559, 9.667], [8.092, 8.083, 7.491], [0.168, 2.703, 8.809], [8.112, 1.448, 11.84], [3.524, 4.917, 7.516], [3.116, 3.634, 6.572], [3.99, 9.28, 10.68], [4.098, 6.416, 5.024], [4.44, 3.344, 11.112], [0.769, 2.7, 5.595], [3.954, 9.327, 12.293], [2.774, 8.664, 5.994], [2.64, 6.227, 7.157], [7.559, 1.24, 9.423], [5.498, 5.743, 5.657], [0.388, 4.11, 9.654], [1.29, 6.825, 5.069], [4.812, 10.078, 5.588], [1.517, 9.628, 9.764], [4.302, 4.815, 10.419], [10.111, 5.689, 11.513], [3.165, 1.132, 10.202], [6.309, 0.128, 5.782], [5.06, 5.32, 7.163], [3.702, 5.804, 11.53], [1.598, 3.908, 12.081], [3.38, 4.666, 9.105], [6.863, 2.955, 7.226], [2.055, 2.389, 6.551], [5.173, 2.177, 8.892], [3.468, 7.942, 12.97], [10.346, 6.828, 7.41], [1.585, 2.335, 8.11], [8.13, 5.674, 8.504], [2.918, 0.005, 12.866], [7.162, 0.594, 10.834], [0.797, 9.394, 14.356], [6.619, 6.899, 5.6], [8.191, 3.089, 11.774], [10.15, 1.668, 9.854], [7.556, 6.795, 11.022], [3.594, 10.123, 8.023], [2.75, 7.057, 5.763], [7.848, 4.02, 10.498], [5.738, 5.377, 9.921], [7.514, 9.523, 11.024], [6.418, 1.572, 5.023], [9.166, 7.465, 5.169], [7.12, 3.585, 12.897], [3.431, 10.082, 6.417], [10.021, 4.987, 5.658], [7.791, 7.989, 5.883], [2.642, 0.963, 6.053], [6.151, 4.342, 5.049], [6.517, 0.387, 7.368], [2.653, 6.65, 12.42], [1.542, 7.305, 11.4], [2.992, 10.094, 9.562], [4.546, 1.922, 10.353], [9.66, 3.036, 7.578], [7.334, 5.486, 9.974], [9.029, 7.041, 8.33], [10.364, 6.546, 5.799], [6.956, 3.012, 5.593], [6.589, 1.735, 8.253], [8.534, 3.008, 5.196], [9.867, 3.431, 6.004], [9.726, 3.327, 12.163], [7.983, 8.161, 11.82], [7.341, 9.453, 5.33], [6.116, 6.573, 23.806], [8.508, 8.322, 21.799], [3.308, -0.428, 23.753], [3.567, 1.307, 19.615], [5.786, 1.322, 21.995], [9.925, -0.432, 22.284], [6.115, -0.427, 23.806], [3.258, 8.323, 21.796], [3.351, 8.488, 19.632], [9.949, 4.678, 14.716], [6.963, 8.279, 18.02], [3.423, 4.753, 19.566], [0.424, 3.224, 18.314], [7.259, 8.322, 23.383], [9.594, 6.477, 19.995], [8.191, 1.324, 19.706], [4.674, 6.572, 22.279], [5.928, 9.519, 15.937], [0.401, -0.687, 18.725], [0.176, -0.26, 16.737], [7.671, 5.132, 17.729], [5.786, 4.822, 21.994], [3.258, 1.323, 21.797], [0.866, -0.431, 23.809], [3.258, 4.825, 21.797], [4.316, 8.608, 17.956], [8.556, 3.073, 23.758], [8.036, 4.818, 19.702], [2.011, 4.819, 23.384], [6.115, 3.073, 23.808], [0.536, 8.321, 21.996], [6.9, 4.94, 15.224], [7.26, 4.821, 23.384], [2.011, 1.32, 23.384], [4.657, 1.294, 17.926], [7.26, 1.321, 23.384], [0.866, 3.07, 23.812], [3.306, 3.072, 23.752], [4.117, 6.571, 19.968], [5.315, 9.648, 13.108], [8.507, 1.323, 21.8], [1.205, 4.075, 14.06], [1.026, 1.84, 13.881], [3.307, 6.572, 23.755], [9.923, 6.57, 22.284], [4.674, 3.073, 22.28], [1.492, 8.002, 19.168], [9.779, 3.29, 20.022], [7.182, 2.997, 19.742], [0.367, 6.571, 18.319], [0.535, 4.82, 21.997], [4.595, -0.406, 20.124], [2.364, 3.673, 15.704], [6.998, 6.481, 20.005], [0.535, 1.32, 21.999], [5.89, -0.562, 18.028], [4.314, 3.088, 20.232], [1.543, 4.995, 19.046], [0.867, 6.57, 23.809], [2.012, 8.319, 23.383], [9.923, 3.07, 22.285], [6.65, 1.206, 14.181], [8.556, 6.572, 23.759], [8.557, -0.429, 23.757], [2.148, -0.116, 19.455], [8.089, 8.15, 19.646], [4.675, -0.426, 22.281], [10.126, 8.501, 15.744], [5.786, 8.323, 21.993], [0.915, 7.307, 16.53], [8.507, 4.824, 21.799], [2.334, 2.511, 18.414], [9.585, 8.287, 18.103], [8.177, 2.719, 15.734], [1.943, 0.386, 14.431], [7.527, 8.328, 13.375], [8.643, 5.188, 15.994], [10.535, 2.43, 16.486], [10.082, 4.861, 17.449], [9.65, -0.539, 20.219], [4.979, 2.961, 15.427], [5.639, 6.476, 17.214], [7.116, -0.397, 19.77], [7.616, 0.86, 17.629], [5.629, 0.991, 11.162], [6.686, 3.063, 14.638], [0.312, 0.224, 11.382], [2.05, 5.865, 13.7], [9.628, 8.248, 12.002], [8.618, -0.292, 15.248], [2.943, 1.011, 15.88], [3.619, 2.748, 16.709], [4.185, 4.372, 17.742], [9.911, 1.288, 18.505], [8.718, 7.005, 15.736], [9.156, 1.133, 16.528], [6.73, 9.836, 14.348]]}, "run_times": ["melt and quench of 2 cells with the learned potential PET-MAD, 64 runs (169 atoms): 2,132 to 3,980 s each on 4 vCPUs (AMD EPYC, Intel Xeon).", "r²SCAN relaxation, 128 runs (169 atoms): 130 to 752 s each on 16 vCPUs (AMD EPYC, Intel Xeon).", "HSE06 single point, 4 runs (169 atoms): 419 to 652 s each on 16 vCPUs (AMD EPYC)."]}